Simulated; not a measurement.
{"conductor": "Ni (fcc)", "space_group": "Fm-3m (225)", "shape": "a free-standing (111) film", "atoms_in_the_bare_cut's_repeat": "Ni4", "nominal_thickness_nm_at_PBEsol's_lattice": 0.8, "series": ["The (111) films of Ni (fcc)", "Conductors' bare films of about 0.7 nm in thickness"], "about": "The ballistic conductance counts the channels that are open along the current, with the atoms at rest. It's the most that this perfect periodic structure could pass, with ideal contacts, and isn't a resistivity: a real line conducts far less once it's longer than a mean free path, and roughness can scatter its surface's states most.", "method": "Plane-wave PAW DFT in VASP, in PBEsol, r²SCAN and RPBE, at 450 eV, with the datasets Ni, about 15 Å of vacuum and no dipole correction. The structure is PBEsol's, and in r²SCAN and RPBE it's scaled evenly to that method's own bulk volume, without being relaxed again. The self-consistent run, which gives the work function, has a Gaussian smearing of 0.06 eV, and k-points that span 60 Å or more. In its fixed potential we took the bands and their slopes at 980 k-points in PBEsol, on a mesh that is 2 times as fine near the Fermi level. Our own script then continued each level linearly across its cell of that mesh, found the chemical potential at 300 K, and averaged the number of open channels over the electrons' energies. The bulk's values are calculated likewise, along the same direction. The nominal thickness is that of a layer that holds the conductor's atoms at the bulk's mean volume for an atom. The excess energy is at 0 K, over as much of the bulk crystal as its atoms make. 1 fΩ m² is 10⁻¹⁵ Ω m², and one quantum is 77.5 µS.", "structure_found_by": "It's a flat cut through the crystal. It keeps PBEsol's bulk lattice along its plane, in the shortest repeat. PBEsol relaxed all its atoms, both as cut and from a shaken start with no symmetry. The shaken one ended no lower, to within 4 meV, so PBEsol then relaxed the other. Longer repeats and other packings weren't searched, so it needn't be the lowest form, and a real film might reconstruct or break up. PBEsol's relaxation has 0.1 eV of smearing, and k-points that span 40 Å or more. With those it also tried a start with parallel moments and one with mixed signs. As in the bulk, it was relaxed with moments, and the lowest state was kept. The other methods start from its moments. Each method's final run also started from larger moments, whose state is taken, with no further relaxation, if it's over 3 meV lower. Another magnetic order may be lower still.", "tests": "Our sums gave free electrons' exact conductance within 1% in one, two and three dimensions, but they can miscount at a node or a small gap, usually upwards, unless the mesh there is very fine. Several metals' bulk conductances are within about 1% of those that a second code, our DFT code, gave by another method, and CoSi's and CuAl2's within 3%. A finer mesh moved most tested bulks' by at most about 1%. In seven films, of Cu, Ru, Mo, NiAl, MoP, CoSi and NbAs, a cutoff of 600 eV, 5 Å more vacuum, denser k-points or a finer mesh for the bands moved r²SCAN's conductance by at most 1.1%, its excess energy by 0.4% and its work function by 0.03 eV (0.7%). ", "lab_check": "The conductance hasn't been checked against measurements. The work functions missed our check, on 24 clean faces of ten elements, in films of 1.5 nm or more, against Derry, Kern and Worth's recommended values (as arXiv:1902.07811 quotes them). On average r²SCAN's were 0.28 eV (5.9%) off, PBEsol's 0.20 eV (4.2%) and RPBE's 0.41 eV (8.7%), mostly too low, where our mark was 5%. Their changes between faces were 38 to 43% off, against a mark of 35%, though about 89% had the right sign.", "results": {"PBEsol": {"ballistic_conductance_along": {"[10-1]": {"in_quanta_of_2e2_over_h_per_nm_of_width": 16.3, "per_area_of_the_cross_section_per_fOhm_m2": 1.58, "the_bulk's_per_fOhm_m2": 1.9, "over_the_bulk's": 0.828, "quanta_with_the_chemical_potential_shifted_by_eV": {"-0.2": 16.9, "-0.1": 17.0, "+0.1": 17.0, "+0.2": 16.7}, "percent_in_the_up_spin": 34, "conductivity_over_the_bulk's_if_all_states_had_one_lifetime": 0.855}, "[1-21]": {"in_quanta_of_2e2_over_h_per_nm_of_width": 15.5, "per_area_of_the_cross_section_per_fOhm_m2": 1.5, "the_bulk's_per_fOhm_m2": 1.9, "over_the_bulk's": 0.79, "quanta_with_the_chemical_potential_shifted_by_eV": {"-0.2": 16.2, "-0.1": 16.1, "+0.1": 16.1, "+0.2": 15.8}, "percent_in_the_up_spin": 34, "conductivity_over_the_bulk's_if_all_states_had_one_lifetime": 0.855}}, "density_of_states_at_the_chemical_potential_per_eV_and_atom_of_the_conductor": 1.83, "the_bulk's_density_of_states": 1.67, "work_function_eV": 5.24, "excess_energy_eV_per_atom": 0.371, "excess_energy_per_nominal_surface_J_m2": 2.29, "moments_in_the_atoms'_spheres_muB": {"least": 0.66, "most": 0.67, "sum": 2.66}}, "r²SCAN": {"lengths_scaled_by": 1.0049, "ballistic_conductance_along": {"[10-1]": {"in_quanta_of_2e2_over_h_per_nm_of_width": 16.2, "per_area_of_the_cross_section_per_fOhm_m2": 1.56, "the_bulk's_per_fOhm_m2": 1.7, "over_the_bulk's": 0.918, "quanta_with_the_chemical_potential_shifted_by_eV": {"-0.2": 15.6, "-0.1": 15.7, "+0.1": 17.2, "+0.2": 17.4}, "percent_in_the_up_spin": 37, "conductivity_over_the_bulk's_if_all_states_had_one_lifetime": 0.969}, "[1-21]": {"in_quanta_of_2e2_over_h_per_nm_of_width": 15.1, "per_area_of_the_cross_section_per_fOhm_m2": 1.46, "the_bulk's_per_fOhm_m2": 1.68, "over_the_bulk's": 0.869, "quanta_with_the_chemical_potential_shifted_by_eV": {"-0.2": 14.6, "-0.1": 14.6, "+0.1": 16.2, "+0.2": 16.4}, "percent_in_the_up_spin": 37, "conductivity_over_the_bulk's_if_all_states_had_one_lifetime": 0.969}}, "density_of_states_at_the_chemical_potential_per_eV_and_atom_of_the_conductor": 1.04, "the_bulk's_density_of_states": 1.2, "work_function_eV": 4.9, "excess_energy_eV_per_atom": 0.347, "excess_energy_per_nominal_surface_J_m2": 2.12, "moments_in_the_atoms'_spheres_muB": {"least": 0.78, "most": 0.82, "sum": 3.2}}, "RPBE": {"lengths_scaled_by": 1.026, "ballistic_conductance_along": {"[10-1]": {"in_quanta_of_2e2_over_h_per_nm_of_width": 15.6, "per_area_of_the_cross_section_per_fOhm_m2": 1.48, "the_bulk's_per_fOhm_m2": 1.74, "over_the_bulk's": 0.847, "quanta_with_the_chemical_potential_shifted_by_eV": {"-0.2": 16.5, "-0.1": 16.8, "+0.1": 16.5, "+0.2": 16.1}, "percent_in_the_up_spin": 35, "conductivity_over_the_bulk's_if_all_states_had_one_lifetime": 0.894}, "[1-21]": {"in_quanta_of_2e2_over_h_per_nm_of_width": 14.8, "per_area_of_the_cross_section_per_fOhm_m2": 1.39, "the_bulk's_per_fOhm_m2": 1.73, "over_the_bulk's": 0.805, "quanta_with_the_chemical_potential_shifted_by_eV": {"-0.2": 15.8, "-0.1": 15.9, "+0.1": 15.6, "+0.2": 15.2}, "percent_in_the_up_spin": 35, "conductivity_over_the_bulk's_if_all_states_had_one_lifetime": 0.894}}, "density_of_states_at_the_chemical_potential_per_eV_and_atom_of_the_conductor": 1.67, "the_bulk's_density_of_states": 1.73, "work_function_eV": 4.85, "excess_energy_eV_per_atom": 0.286, "excess_energy_per_nominal_surface_J_m2": 1.68, "moments_in_the_atoms'_spheres_muB": {"least": 0.69, "most": 0.7, "sum": 2.78}}}, "agreement_on_the_conductance_per_area": {"[10-1]": {"range_across_methods_as_percent_of_their_mean": 6, "it_is": "below the bulk's in every method"}, "[1-21]": {"range_across_methods_as_percent_of_their_mean": 7, "it_is": "below the bulk's in every method"}}, "inside_the_film": {"about": "In PBEsol. The shares of the conductance along [10-1] weigh each state by its projections on the atoms' spheres, which favour d orbitals.", "layers": 4, "spacings_of_the_top_layers_in_the_bulk_and_here_A": [[1.999, 1.973], [1.999, 1.994], [1.999, 1.973]], "percent_of_the_conductance_by_layer_from_the_top": [["Ni", 26.8], ["Ni", 23.2], ["Ni", 23.2], ["Ni", 26.8]]}, "structure_in_PBEsol": {"repeat_A": [[2.4478, 0.0, 0.0], [1.2239, 2.1198, 0.0]], "currents'_directions": {"[10-1]": [1.0, 0.0, 0.0], "[1-21]": [0.0, -1.0, 0.0]}, "atoms_A": [["Ni", 0.0, 0.0, 7.53], ["Ni", 2.448, 1.413, 9.503], ["Ni", 1.224, 0.707, 11.497], ["Ni", 0.0, 0.0, 13.47]], "their_moments_muB": [0.66, 0.66, 0.66, 0.66]}, "run_times": ["PBEsol relaxation of a bulk crystal, in VASP, 2 runs (1 atoms): 11 to 24 s each on 16 vCPUs (AMD EPYC, Intel Xeon).", "PBEsol bands of a bulk crystal, in VASP (1 atoms): 44 s on 16 vCPUs (AMD EPYC).", "r²SCAN relaxation of a bulk crystal, in VASP, 2 runs (1 atoms): 54 to 55 s each on 16 vCPUs (AMD EPYC, Intel Xeon).", "r²SCAN bands of a bulk crystal, in VASP (1 atoms): 229 s on 16 vCPUs (AMD EPYC).", "RPBE relaxation of a bulk crystal, in VASP, 2 runs (1 atoms): 16 to 18 s each on 16 vCPUs (AMD EPYC, Intel Xeon).", "RPBE bands of a bulk crystal, in VASP (1 atoms): 101 s on 16 vCPUs (AMD EPYC).", "PBEsol relaxation of a film, in VASP, 3 runs (4 atoms): 51 to 230 s each on 16 vCPUs (AMD EPYC, Intel Xeon).", "PBEsol single point of a film, in VASP, 3 runs (4 atoms): 49 to 61 s each on 16 vCPUs (AMD EPYC, Intel Xeon).", "PBEsol bands of a film, in VASP (4 atoms): 474 s on 16 vCPUs (AMD EPYC).", "PBEsol single point of a bulk crystal, in VASP (1 atoms): 68 s on 16 vCPUs (AMD EPYC).", "r²SCAN bands of a film, in VASP (4 atoms): 1,585 s on 16 vCPUs (Intel Xeon).", "r²SCAN single point of a film, in VASP (4 atoms): 259 s on 16 vCPUs (AMD EPYC).", "r²SCAN single point of a bulk crystal, in VASP (1 atoms): 268 s on 16 vCPUs (AMD EPYC).", "RPBE bands of a film, in VASP (4 atoms): 447 s on 16 vCPUs (AMD EPYC).", "RPBE single point of a film, in VASP (4 atoms): 65 s on 16 vCPUs (AMD EPYC).", "RPBE single point of a bulk crystal, in VASP (1 atoms): 100 s on 16 vCPUs (AMD EPYC)."]}